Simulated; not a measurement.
{"formula": "CaAl2", "space_group": "Fd-3m", "property": "relaxed structure and ground state", "method": {"name": "vdW-DF2", "program": "VASP 6.6.1", "in_general": "The crystal is relaxed with density functional theory in VASP, a plane-wave PAW code, using vdW-DF2, a nonlocal van der Waals functional, with spin. DFT starts from a learned potential's guess (PET-MAD or PET-OMat) where that lies near the starting structure, and from the starting structure too where the guess goes far. A few collinear magnetic orders are tried wherever a moment survives, and the relaxation keeps the starting symmetry unless such an order lowers it. All this is at 0 K, for perfectly ordered crystals, without zero-point energy, spin–orbit coupling or a Hubbard U. VASP gives the energies, forces and stresses, and our own optimiser moves the atoms and the cell, with the stress corrected for the finite cutoff."}, "values": {"volume_Å3_per_atom": 21.88, "density_g_per_cm3": 2.38, "formation_energy_eV_per_atom": -0.394, "band_gap_eV": 0.0, "magnetic_order": "none"}, "structure": {"origin_choice": 2, "cell": {"a": 8.068}, "sites": [["Ca", "8a", 0.125, 0.125, 0.125], ["Al", "16d", 0.5, 0.5, 0.5]], "relaxed_in": "vdW-DF2", "starting_structure": "a measured one from the Crystallography Open Database", "before_relaxation": {"space_group": "Fd-3m", "origin_choice": 2, "cell": {"a": 8.02}, "sites": [["Ca", "8a", 0.125, 0.125, 0.125], ["Al", "16d", 0.5, 0.5, 0.5]]}}, "measured": ["Measured at an unlisted temperature: a = 8.020 Å (Zeitschrift für Kristallographie 100, 540, 1939; COD 1010450). Cells that old were often given in kX units, and so may be 0.2% too short. The relaxed volume is 1.8% larger."], "notes_on_the_results": {"notes": ["Relaxed CaAl₂: space group Fd-3m, 6 atoms in the primitive cell, 21.88 Å³ per atom, 2.38 g/cm³", "Neighbours: Ca has 12 Al at 3.34 Å and 4 Ca at 3.49 Å. Al has 6 Al at 2.85 Å and 6 Ca at 3.34 Å [icosahedron].", "Formation energy: −0.394 eV per atom, from fcc Ca (space group Fm-3m) and fcc Al (space group Fm-3m).", "Magnetism: no moments survive from a start with parallel spins.", "Band gap (vdW-DF2): none, so it is a metal. The density of states at the Fermi level, averaged over about 0.1 eV, is 0.49 per eV per atom."]}, "run_times": {"this_calculation": ["VASP, vdW-DF2 single point, 2 runs (6 atoms): 11 s (4×4×4 k-mesh, spin-polarised, light settings) and 24 s (7×7×7 k-mesh) on 16 vCPUs (AMD EPYC).", "The learned potential PET-OMat, finite-difference Hessian to precondition DFT's relaxation (6 atoms): 7 s on 4 vCPUs (AMD EPYC).", "VASP, vdW-DF2 relaxation (6 atoms, 5×5×5 k-mesh, 4 steps): 69 s on 16 vCPUs (AMD EPYC).", "VASP, vdW-DF2 single point with band energies (6 atoms, 7×7×7 k-mesh, bands at 47 k-points): 47 s on 16 vCPUs (AMD EPYC).", "Together these used 41 vCPU-minutes."]}}